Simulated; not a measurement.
{"formula": "Ti3Mo2Pd", "space_group": "P4/mmm", "property": "relaxed structure and formation energy", "method": {"name": "r²SCAN", "program": "dft", "known_error": "On alloys and other crystals with few anions or none in our tests, it missed measured formation enthalpies by 0.05 eV per atom and volumes by 1.5% on average. Its competing phases and elements may have used any of our builds. Put on one zero, their energies agreed within 0.13 meV per atom in nine of ten, but about one magnetic run in fifty ended in another state."}, "notes": ["A learned potential took the relaxation's first steps, and DFT finished it. No distortion of lower symmetry was looked for, except any that an order of spins or orbitals brings, so the crystal may be unstable against one.", "The hull is built from a list of measured and predicted phases of these elements, in the same method. Most of those were relaxed by a learned potential and then loosely by DFT, which in a few left the potential's cell as it was.", "In our tests the cohesive energies of 22 transition metals missed by 0.4 eV per atom on average, and a compound carries its elements' errors in proportion.", "The states at the Fermi level are averaged over about 0.1 eV.", "A label such as Ti1 counts that element's sites, in the structure's order.", "The formation energy is relative to ω-Ti (lower in r²SCAN than its usual form), bcc Mo and fcc Pd (ferromagnetic in r²SCAN, unlike the real metal; the moments lower that metal by about 10 meV per Pd atom).", "Our list of phases has no other structure of this formula, so none was compared."], "structure": {"cell": {"a": 3.167, "c": 9.378}, "sites": [["Ti", "1a", 0, 0, 0], ["Ti", "2g", 0, 0, 0.3265], ["Mo", "2h", 0.5, 0.5, 0.1691], ["Pd", "1d", 0.5, 0.5, 0.5]], "relaxed_in": "r²SCAN", "before_relaxation": {"source": "a calculated one from the Alexandria database", "space_group": "P4/mmm", "cell": {"a": 3.182, "c": 9.403}, "sites": [["Ti", "1a", 0, 0, 0], ["Ti", "2g", 0, 0, 0.3263], ["Mo", "2h", 0.5, 0.5, 0.1684], ["Pd", "1d", 0.5, 0.5, 0.5]]}}, "values": {"formation_energy_eV_per_atom": -0.285, "energy_above_hull_meV_per_atom": 41, "cohesive_energy_eV_per_atom": 5.19, "band_gap_eV": 0.0, "states_at_fermi_level_per_eV_per_atom": 0.96, "unenhanced_sommerfeld_coefficient_mJ_per_K2_per_mol_of_atoms": 2.26, "density_g_per_cm3": 7.8, "volume_Å3_per_atom": 15.68, "magnetic_order": "none", "dimensions_of_bonding": 3, "is_polar": false, "nearest_neighbours_Å": {"Ti–Mo": 2.68, "Ti–Pd": 2.77}, "neighbours": {"Ti1": "8 Mo at 2.74 Å and 6 Ti (2 at 3.06 and 4 at 3.17 Å)", "Ti2": "4 Mo at 2.68 Å, 4 Pd at 2.77 Å and 6 Ti (1 at 3.06, 4 at 3.17 and 1 at 3.25 Å)", "Mo": "8 Ti (4 at 2.68 and 4 at 2.74 Å), 1 Pd at 3.10 Å and 5 Mo at 3.17 Å", "Pd": "8 Ti at 2.77 Å, 2 Mo at 3.10 Å and 4 Pd at 3.17 Å"}, "lowest_mixture_of_other_formulas": [{"formula": "Ti2MoPd", "space_group": "P4/mmm", "share_of_atoms": 0.667, "formation_energy_eV_per_atom": -0.43, "structure_is_from": "OQMD"}, {"formula": "Ti3Mo2", "space_group": "R-3m", "share_of_atoms": 0.208, "formation_energy_eV_per_atom": -0.101, "structure_is_by_analogy": true}, {"formula": "TiMo2", "space_group": "I4/mmm", "share_of_atoms": 0.125, "formation_energy_eV_per_atom": -0.147, "structure_is_from": "OQMD"}], "energy_above_that_mixture_meV_per_atom": 41}, "notes_on_the_results": {"notes": ["No lower state came from starting with parallel or opposed spins."]}, "run_times": {"relaxation_and_ground_state": ["The learned potential PET-MAD, first guess at the structure, which DFT may not use (6 atoms): 17 s on 4 vCPUs (AMD EPYC).", "r²SCAN single point, 21 runs: from 6 s (6 atoms, 324 k-points, light settings) to 26 s (12 atoms, 192 k-points, spin-polarised, light settings) on 4 vCPUs (AMD EPYC), summing to 4.0 min.", "r²SCAN relaxation (6 atoms, 392 k-points, 4 steps): 14 s on 4 vCPUs (AMD EPYC).", "r²SCAN relaxation (6 atoms, 968 k-points, 4 steps): 10 s on 16 vCPUs (AMD EPYC).", "r²SCAN single point with band energies (6 atoms, 432 k-points, bands at 234 k-points): 18 s on 4 vCPUs (AMD EPYC).", "Together these used 22 vCPU-minutes."]}}